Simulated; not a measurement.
{"formula": "Ni2MnGa", "space_group": "I4/mmm", "property": "surface energy and work function", "of": {"face": "(1 0 1)", "terminations": ["Mn, with Ni at 0.83 Å beneath it as cut", "Ni, with Ga at 0.83 Å beneath it as cut"]}, "method": {"name": "r²SCAN on a slab", "program": "dft", "known_error": "In our r²SCAN tests on four faces of Fe and Ni, work functions were 0.25 to 1.0 eV too low, and Fe's mean surface energy matched measurement; other magnets' are untested."}, "notes": ["The slab was started in the crystal's magnetic order, and no other was tried at the face.", "The surface stress is rough: in our test on one face of a metal, it went from 0.8 to 1.9 N/m with the mesh and the thickness.", "The moments are sizes, for each element's outermost atoms, however deep those lie. Each is within a sphere whose radius is about 0.4 of its atom's shortest bond, so a change in that bond at the face changes the value by that alone.", "The cut breaks 27.6 Ni–Mn (2.51 Å), 13.8 Mn–Ga (2.74 Å), 13.8 Ni–Ga (2.51 Å) and 13.8 Ni–Ni (2.74 Å) bonds per nm², for the two new faces together.", "The slab's two sides differ, so its energy and stress are their means, and any pair of numbers is in the order of the terminations.", "The slab is bare and stoichiometric. A learned potential (PET-OMat) chose its cut and starting positions, from which r²SCAN relaxed it, with its middle held. A reconstruction may have been missed, and no other thickness was tried.", "The remaining notes are on the crystal's structure and ground state.", "r²SCAN can give a metal moments that are too large, or that the real one lacks, and can choose the wrong order."], "structure": {"cell": {"a": 3.88, "c": 6.371}, "sites": [["Ni", "4d", 0, 0.5, 0.25], ["Mn", "2a", 0, 0, 0], ["Ga", "2b", 0, 0, 0.5]], "relaxed_in": "r²SCAN", "starting_structure": "a calculated one from the Materials Project", "slab": {"atoms": 16, "thickness_A": 13.3, "surface_cell": {"a": 3.88, "b": 4.2, "gamma": 117.5}}}, "values": {"mean_surface_energy_J_per_m2": 2.06, "work_function_eV": [3.77, 4.3], "mean_tensile_surface_stress_averaged_over_directions_N_per_m": 2.5, "outer_atoms_move_out_from_slab_middle_A": [{"Mn": 0.01}, {"Ni": -0.26}], "moment_within_spheres_of_topmost_atoms_μB": [{"Mn": 4.02, "Ni": 0.37}, {"Mn": 3.48, "Ni": 0.4}], "their_moment_within_spheres_in_the_crystal_μB": [{"Mn": 3.62, "Ni": 0.59}, {"Mn": 3.62, "Ni": 0.59}]}, "ground_state": {"method": "r²SCAN", "program": "dft", "energy_above_hull_meV_per_atom": 0, "magnetic_order": "ferromagnetic"}, "notes_on_the_results": {"notes": ["Another cut of this face gives 2.15 J/m²."]}, "run_times": {"this_property": ["The learned potential PET-OMat, first guess at the structure, which DFT may not use (4 atoms): 9 s on 4 vCPUs (AMD EPYC).", "The learned potential PET-OMat, screening and relaxations of candidate slabs, 3 runs (at most 96 atoms): from 22 s (1 face) to 74 s (13 faces) on 16 vCPUs, summing to 2.0 min.", "r²SCAN relaxation in a fixed cell, 5 runs (spin-polarised, cell with vacuum, 4 steps): from 41 s (16 atoms, 100 k-points) to 77 s (32 atoms, 50 k-points) on 16 vCPUs (AMD EPYC), summing to 5.0 min.", "r²SCAN single point (24 atoms, 130 k-points, spin-polarised, cell with vacuum): 5 s on one H100 GPU.", "r²SCAN single point, 3 runs (4 atoms, spin-polarised): from 57 s (4,116 k-points) to 1.7 min (3,920 k-points) on 4 vCPUs, summing to 4.0 min.", "r²SCAN single point, 6 runs (spin-polarised): from 30 s (16 atoms, 196 k-points, cell with vacuum) to 2.0 min (32 atoms, 112 k-points, cell with vacuum) on 16 vCPUs (AMD EPYC), summing to 8.3 min.", "Together these used 4.3 vCPU-hours and 5 s of an H100.", "These runs were for 5 cuts of its faces together."]}}